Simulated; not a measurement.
{"formula": "ZnP", "space_group": "P-1", "property": "phonon spectrum", "method": {"name": "harmonic phonons by finite displacements in r²SCAN", "program": "The DFT code for the forces and phonopy 4.13 for the interpolation, with our own scripts for the force constants and sums", "known_error": "In our tests on crystals that r²SCAN makes metals without moments, the entropy at 298 K was typically 2% from the measured one and at worst 13% too low (13 crystals), the highest optical frequency at Γ, without any longitudinal shift, typically 4% and at worst 14% (14), and the zone's boundary wasn't tested."}, "notes": ["The force constants are from frozen waves at 8 distinct wavevectors, on a superlattice that is at least 8 Å across. The softest waves were calculated again with more k-points.", "The electrons are smeared by 0.15 eV, which weakens any anomaly that comes from the Fermi surface.", "On a superlattice under 10 Å across the displacements may be off by 5% or more, since it has few of the long waves on which they rest.", "The sums over the modes are given whether or not the crystal survives to each temperature, and leave out anharmonicity, thermal expansion and the electrons' part.", "The k-points can move a metal's low modes far: in our tests a denser mesh raised one by half in one metal, and made a large imaginary one real in another.", "An instability that the Fermi surface causes between the calculated wavevectors could be missed, as could a weak one to a uniform strain.", "The Debye temperature is that of a Debye spectrum with the same mean frequency, and can lie far from the usual one, which rests on the sound waves.", "The dispersion's lines are in the reciprocal axes of the conventional cell, and run from Γ up to the wave that doubles the primitive cell. A point with * is interpolated, which is least sure for the lowest branches, and can make a real mode imaginary. On a superlattice under 10 Å across, a low mode with * can be off by half or more, as one was in our test of HfVGe.", "Wavevectors q are in the reciprocal axes of the conventional cell."], "caution": "Some of these results are doubtful; see the notes after them.", "structure": {"cell": {"a": 4.02, "b": 4.031, "c": 5.526, "alpha": 90.75, "beta": 107.4, "gamma": 119.54}, "sites": [["Zn", "2i", 0.0659, 0.2327, 0.2115], ["P", "2i", 0.449, 0.9145, 0.292]], "relaxed_in": "r²SCAN", "starting_structure": "a calculated one from the Alexandria database"}, "values": {"has_imaginary_modes": false, "highest_frequency_cm-1": 422, "optical_frequencies_at_gamma_cm-1": [61, 105, 120, 128, 288, 288, 328, 369, 422], "frequencies_at_zone_boundary_cm-1": {"q = (0, 0, 1/2)": [34, 60, 66, 74, 93, 120, 211, 292, 294, 330, 363, 406], "q = (1/2, 1/2, 1/2)": [51, 77, 82, 94, 131, 193, 220, 310, 310, 341, 361, 406], "q = (1/2, 0, 0)": [52, 84, 95, 100, 136, 200, 207, 291, 312, 334, 367, 414], "q = (0, 1/2, 0)": [55, 70, 92, 96, 115, 198, 208, 295, 310, 334, 371, 414], "q = (1/2, 0, 1/2)": [58, 68, 92, 116, 120, 191, 203, 307, 307, 334, 366, 414], "q = (1/2, 1/2, 0)": [64, 71, 86, 90, 115, 195, 207, 301, 312, 338, 369, 419], "q = (0, 1/2, 1/2)": [65, 79, 96, 105, 138, 197, 210, 308, 311, 334, 369, 412]}, "dispersion_cm-1": {"(ζ, 0, 0)": {"ζ = 0": [0, 0, 0, 61, 105, 120, 128, 288, 288, 328, 369, 422], "ζ = 1/8*": [23, 35, 72, 76, 107, 122, 138, 288, 292, 328, 369, 421], "ζ = 1/4*": [38, 64, 83, 108, 120, 150, 164, 289, 300, 331, 369, 418], "ζ = 3/8*": [48, 82, 87, 106, 131, 188, 193, 291, 308, 333, 368, 415], "ζ = 1/2": [52, 84, 95, 100, 136, 200, 207, 291, 312, 334, 367, 414]}, "(0, ζ, 0)": {"ζ = 0": [0, 0, 0, 61, 105, 120, 128, 288, 288, 328, 369, 422], "ζ = 1/8*": [27, 28, 75, 85, 104, 112, 137, 288, 292, 329, 369, 421], "ζ = 1/4*": [50, 54, 87, 103, 113, 144, 161, 291, 299, 331, 371, 418], "ζ = 3/8*": [61, 67, 82, 100, 116, 186, 192, 294, 307, 333, 371, 415], "ζ = 1/2": [55, 70, 92, 96, 115, 198, 208, 295, 310, 334, 371, 414]}, "(0, 0, ζ)": {"ζ = 0": [0, 0, 0, 61, 105, 120, 128, 288, 288, 328, 369, 422], "ζ = 1/8*": [11, 18, 35, 62, 103, 122, 140, 289, 289, 328, 368, 420], "ζ = 1/4*": [22, 35, 59, 64, 97, 124, 170, 290, 291, 329, 366, 415], "ζ = 3/8*": [30, 52, 62, 78, 90, 122, 199, 292, 293, 330, 364, 409], "ζ = 1/2": [34, 60, 66, 74, 93, 120, 211, 292, 294, 330, 363, 406]}}, "density_of_states": {"bin_width_cm-1": 25, "percent_of_modes": [0, 3, 10, 13, 12, 6, 3, 7, 4, 0, 0, 8, 9, 8, 8, 0, 8]}, "mean_frequency_cm-1": 210, "mean_frequency_by_element_cm-1": {"Zn": 136, "P": 285}, "debye_temperature_of_the_mean_frequency_K": 404, "widest_gap_cm-1": 68, "branch_groups": [{"branches": 7, "range_cm-1": [0, 220], "kinetic_energy_percent": {"Zn": 76, "P": 24}}, {"branches": 2, "range_cm-1": [288, 314], "kinetic_energy_percent": {"P": 83, "Zn": 17}}, {"branches": 1, "range_cm-1": [328, 344], "kinetic_energy_percent": {"P": 80, "Zn": 20}}, {"branches": 1, "range_cm-1": [361, 371], "kinetic_energy_percent": {"P": 86, "Zn": 14}}, {"branches": 1, "range_cm-1": [406, 422], "kinetic_energy_percent": {"P": 98}}], "zero_point_energy_meV_per_atom": 39.1, "vibrational_free_energy_meV_per_atom": {"50 K": 38, "100 K": 35, "200 K": 17, "298 K": -10, "600 K": -136, "1000 K": -361}, "vibrational_entropy_J_per_K_mol_atoms": {"50 K": 3.9, "100 K": 10.9, "200 K": 22.6, "298 K": 31.1, "600 K": 47.5, "1000 K": 60.1}, "isochoric_heat_capacity_J_per_K_mol_atoms": {"50 K": 7.0, "100 K": 13.4, "200 K": 20.0, "298 K": 22.4, "600 K": 24.3, "1000 K": 24.7}, "isochoric_specific_heat_at_298_K_J_per_g_K": 0.465, "mean_on_site_force_constant_N_per_m": {"Zn": 98, "P": 169}, "rms_displacement_along_one_axis_at_298_K_Å": {"Zn": 0.123, "P": 0.101}, "rms_displacement_along_one_axis_at_0_K_Å": {"Zn": 0.051, "P": 0.051}, "rms_displacement_by_axis_at_298_K_Å": {"Zn": {"a": 0.105, "b": 0.108, "c": 0.145}, "P": {"a": 0.097, "b": 0.102, "c": 0.103}}}, "ground_state": {"method": "r²SCAN", "program": "dft", "energy_above_hull_meV_per_atom": 79, "magnetic_order": "none"}, "notes_on_the_results": {"notes": ["The zone's boundary is listed only where a wave doubles the cell. The softest mode there has 69% of its kinetic energy on Zn and 31% on P.", "It's calculated as a metal, without LO–TO splitting, so if the real crystal has a gap, the top of each band of modes may be too low.", "The remaining notes are on the crystal's structure and ground state.", "Another structure of this formula, one built by analogy in space group Pbca, lies 37 meV per atom below the crystal.", "The ground state's bands, in r²SCAN, touch or overlap only slightly, and that functional can close a real gap."]}, "run_times": {"this_property": ["r²SCAN single point, 62 runs: from 12 s (4 atoms, 1,960 k-points) to 82 s (8 atoms, 2,400 k-points) on 16 vCPUs (Intel Xeon), summing to 34 min.", "phonopy, phonon spectrum and thermal properties from given force constants (4 atoms): 1 s on 4 vCPUs (Intel Xeon).", "phonopy, phonon density of states from given force constants (4 atoms): 1 s on 4 vCPUs (Intel Xeon).", "phonopy, phonon dispersion from given force constants (4 atoms): 1 s on 4 vCPUs (Intel Xeon).", "Together these used 9.1 vCPU-hours."]}}